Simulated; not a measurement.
{"formula": "CrAu3", "space_group": "I4/mmm", "property": "magnetic moments under pressure", "method": {"name": "r²SCAN, from cells of slightly less and more volume with the shape and atoms relaxed, at 0 K", "program": "dft", "known_error": "In our tests of r²SCAN on three strongly magnetic metals, the net moment's fall with pressure was within 12% of the measured one in two of them, but three times too small in YFe₂, and in 29 crystals whose d ln m/d ln V was 1 or more, another meta-GGA found no magnetic order in half, and typically differed by a factor of two in the rest."}, "notes": ["The values leave out spin–orbit coupling.", "The remaining notes are on the crystal's structure and ground state.", "r²SCAN puts the magnetic metals Cr, Fe and Co too low in energy beside many of their compounds, so one that has been made can seem unstable, most of all where that element is among its competing phases.", "r²SCAN can give a metal moments that are too large, or that the real one lacks, and can choose the wrong order."], "values": {"log_moment_slope_with_log_volume": 0.17, "hydrostatic_bulk_modulus_GPa": 141}, "structure": {"cell": {"a": 4.119, "c": 16.017}, "sites": [["Cr", "4e", 0, 0, 0.1268], ["Au", "4c", 0, 0.5, 0], ["Au", "4d", 0, 0.5, 0.25], ["Au", "4e", 0, 0, 0.3759]], "relaxed_in": "r²SCAN", "starting_structure": "a calculated one from the Alexandria database"}, "ground_state": {"method": "r²SCAN", "program": "dft", "energy_above_hull_meV_per_atom": 5, "magnetic_order": "antiferromagnetic"}, "notes_on_the_results": {"notes": ["With 2% less and more volume (steps of 0.02 in ln V), and the shape and atoms relaxed, in the same magnetic order, the pressure changes by +2.98 and −2.65 GPa, which is a bulk modulus of 141 GPa. Each 1% of volume changes a by 0.37% and c by 0.26%.", "The integral of the spin density's size, which is 1.13 μB per atom, changes by −0.35% when squeezed and by +0.35% when stretched, so d ln m/d ln V is 0.17."]}, "run_times": {"this_property": ["r²SCAN relaxation in a fixed cell, 5 runs (16 atoms, 324 k-points, spin-polarised): from 24 s (1 step) to 47 s (3 steps) on 16 vCPUs (AMD EPYC), summing to 3.0 min."]}}